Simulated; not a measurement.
{"formula": "CsK3Cd2Pb2", "space_group": "Pm", "property": "effective masses", "method": {"name": "r²SCAN without spin–orbit coupling or phonons, as the bare bands' conductivity masses, averaged over each edge's carriers at 300 K", "program": "The DFT code and BoltzTraP2 26.3.1", "known_error": "In our tests against HSE06 with spin–orbit coupling, r²SCAN's mean masses were 8% off for the electrons of 12 semiconductors and 13% off for the holes of nine, which were mostly too light."}, "notes": ["A carrier's mass is the harmonic mean over directions.", "The distance to the next band is the least at one k-point, among the states within 0.1 eV of the edge.", "Spin–orbit coupling on its heavy atoms can change the masses markedly.", "Coordinates of k are in the reciprocal axes of the conventional cell.", "The remaining notes are on the crystal's structure and ground state.", "Without spin–orbit coupling, the gap in r²SCAN of a compound of Pb, Bi or Po can be far wider than the real one, as it is in PbTe and Bi₂Te₃."], "structure": {"cell": {"a": 6.97, "b": 6.638, "c": 7.392, "beta": 104.98}, "sites": [["Cs", "1a", 0, 0, 0], ["K", "1a", 0.3483, 0, 0.6634], ["K", "1b", 0.0765, 0.5, 0.358], ["K", "1b", 0.7209, 0.5, 0.6897], ["Cd", "2c", 0.5445, 0.2509, 0.1781], ["Pb", "1a", 0.7863, 0, 0.4598], ["Pb", "1b", 0.2855, 0.5, 0.9077]], "relaxed_in": "r²SCAN", "starting_structure": "a calculated one from the Open Quantum Materials Database"}, "values": {"electron_mass_mₑ": 0.47, "electron_masses_by_direction_mₑ": {"along b": 0.27, "at 16° from [10−1]": 0.49, "at 19° from [101]": 1.6}, "electron_density_of_states_mass_mₑ": 0.56, "effective_density_of_conduction_states_at_300_K_per_cm3": 1e+19, "conduction_bottom_at": "Γ", "distance_to_the_next_conduction_band_eV": 0.4, "hole_mass_mₑ": 1.3, "hole_masses_by_direction_mₑ": {"at 15° from [10−1]": 0.62, "along b": 1.9, "at 18° from [101]": 4.8}, "hole_density_of_states_mass_mₑ": 2.3, "effective_density_of_valence_states_at_300_K_per_cm3": 8.5e+19, "valence_top_at": "zone-boundary point k = (0.5, 0, −0.5)", "distance_to_the_next_valence_band_eV": 0.31}, "ground_state": {"method": "r²SCAN", "program": "dft", "energy_above_hull_meV_per_atom": 12, "magnetic_order": "none"}, "run_times": {"this_property": ["r²SCAN single point with band energies, 2 runs (8 atoms, 72 k-points): 16 s (bands at 1 k-point) and 23 s (bands at 54 k-points) on 4 vCPUs (Intel Xeon).", "r²SCAN single point with band energies, 5 runs (8 atoms, 72 k-points): from 16 s (bands at 261 k-points) to 34 s (bands at 320 k-points) on 16 vCPUs, summing to 1.8 min.", "BoltzTraP2, band interpolation and Boltzmann transport (8 atoms, 5 bands, 830 irreducible k-points): 26 s on 4 vCPUs (Intel Xeon).", "Together these used 34 vCPU-minutes."]}}